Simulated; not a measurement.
{"formula": "KAlP4O12", "space_group": "C2/m", "property": "lattice thermal conductivity", "of": {"temperature_K": 300}, "method": {"name": "the phonons' Boltzmann equation with three-phonon, four-phonon and isotope scattering, and wave-like tunnelling between branches, on forces from r²SCAN", "program": "The DFT code, and phono3py 4.13, with our own scripts for the force constants, the four-phonon rates and the isotopes' scattering", "known_error": "In our test of r²SCAN near 300 K on 44 crystals that are bonded in three dimensions, it lay typically 13% above single crystals' measured values and 50% above polycrystals', and one in ten was off by a factor of 2. Our first tests had four-phonon rates from the quartic constants alone. With this record's method, on r²SCAN's or r²SCAN+rVV10's forces from the DFT code, 68 crystals' conductivities near 300 K lay a median of 12% above their measured values, and missed them by a factor of 1.3 on average. Most of those have no molecular ion."}, "notes": ["The conductivity is a mean over directions, for the perfect lattice as it is at 0 K, whether or not that survives to this temperature.", "The force constants were fitted to the forces in 70 randomly displaced supercells, with Born charges found by perturbation theory with r²SCAN.", "The strongest bonds set the cubic forces' share, which says little of a loosely held atom.", "The carriers' medians are weighted by the heat that each mode carries, and that of the free path needn't be the product of the other two. These medians follow whichever modes still carry the heat, so more scattering can raise them.", "The carriers' speed along a direction is only its part that way, and the figures that name no direction are of the mean.", "Branches are counted from the lowest at each wavevector.", "The phonons' mesh has 126 wavevectors, and a listed mode's share of the heat is that of all its equivalent wavevectors together. The modes nearest Γ also stand for the longer waves that the mesh misses, so their shares, and those of the lowest frequencies, depend on the mesh.", "Tunnelling between branches is in the conductivity, and is left out of the shares of the heat and of the medians.", "An element's sites are numbered in the order in which the structure lists them.", "Wavevectors q are in the reciprocal axes of the conventional cell.", "The remaining notes are on the crystal's structure and ground state.", "The gap in r²SCAN is typically 20 to 30% too narrow, by our tests."], "caution": "Some of these results are doubtful; see the notes after them.", "structure": {"cell": {"a": 16.679, "b": 12.236, "c": 5.076, "beta": 100.49}, "sites": [["K", "4i", 0.0914, 0, 0.749], ["Al", "4e", 0.25, 0.25, 0], ["P", "8j", 0.0779, 0.2237, 0.1644], ["P", "8j", 0.1907, 0.3787, 0.4703], ["O", "4g", 0, 0.2862, 0], ["O", "4i", 0.3393, 0, 0.6005], ["O", "8j", 0.0546, 0.1224, 0.2854], ["O", "8j", 0.1073, 0.3155, 0.3885], ["O", "8j", 0.1405, 0.2168, 0.9858], ["O", "8j", 0.2198, 0.37, 0.7644], ["O", "8j", 0.2498, 0.3459, 0.2949]], "relaxed_in": "r²SCAN", "starting_structure": "a measured one from the Crystallography Open Database"}, "values": {"conductivity_W_per_m_K": 2.1, "conductivity_by_axis_W_per_m_K": {"a": 2.4, "b": 1.3, "c": 2.5}, "principal_conductivities_W_per_m_K": [1.3, 2.1, 2.9], "isotopically_pure_conductivity_W_per_m_K": 2.1, "conductivity_in_100_nm_grains_W_per_m_K": 1.9, "conductivity_by_axis_within_one_100_nm_grain_W_per_m_K": {"a": 2.1, "b": 1.2, "c": 2.3}, "frequency_below_which_heat_is_carried_in_100_nm_grains_cm-1": {"50%": 95, "90%": 433}, "percent_of_heat_by_the_lowest_three_branches_in_100_nm_grains": 35, "lattice_thermal_diffusivity_mm2_per_s": 1.2, "isochoric_heat_capacity_MJ_per_m3_K": 1.81, "heat_carriers": {"median_free_path_nm": 4.5, "median_speed_km_per_s": 2.3, "median_lifetime_ps": 2.1, "percent_of_heat_capacity_that_carries_half_the_heat": 3.9}, "heat_carriers_along_the_best_direction": {"median_speed_km_per_s": 2.0, "median_lifetime_ps": 2.3, "percent_of_heat_capacity_that_carries_half_the_heat": 2.3}, "heat_carriers_along_the_worst_direction": {"median_speed_km_per_s": 1.5, "median_lifetime_ps": 1.7, "percent_of_heat_capacity_that_carries_half_the_heat": 2.0}, "frequency_below_which_heat_is_carried_cm-1": {"50%": 80, "90%": 418}, "percent_of_heat_by_frequency_cm-1": {"0 to 100": 56, "100 to 200": 13, "200 to 300": 13, "300 to 400": 7, "400 to 500": 6, "500 to 600": 3, "over 600": 3}, "percent_of_heat_by_branch": {"1": 14, "2": 15, "3": 10, "4": 7, "5": 4, "6": 3, "7 to 108": 47}, "modes_that_carry_the_most_heat": [{"branch": 2, "at": "q = (0, 0, 1/7)", "equivalent_wavevectors": 2, "frequency_cm-1": 35, "speed_km_per_s": 4.2, "lifetime_ps": 13, "percent_of_heat": 3.7}, {"branch": 3, "at": "q = (1/3, 0, 0)", "equivalent_wavevectors": 2, "frequency_cm-1": 47, "speed_km_per_s": 5.1, "lifetime_ps": 8.7, "percent_of_heat": 2.4}, {"branch": 3, "at": "q = (0, 0, 1/7)", "equivalent_wavevectors": 2, "frequency_cm-1": 54, "speed_km_per_s": 4.0, "lifetime_ps": 8.3, "percent_of_heat": 2.2}, {"branch": 2, "at": "q = (1/3, 0, 0)", "equivalent_wavevectors": 2, "frequency_cm-1": 23, "speed_km_per_s": 3.2, "lifetime_ps": 20, "percent_of_heat": 2.2}, {"branch": 2, "at": "q = (1/3, 0, −1/7)", "equivalent_wavevectors": 2, "frequency_cm-1": 36, "speed_km_per_s": 4.0, "lifetime_ps": 8.4, "percent_of_heat": 2.0}, {"branch": 4, "at": "q = (0, 1/3, 0)", "equivalent_wavevectors": 2, "frequency_cm-1": 58, "speed_km_per_s": 5.0, "lifetime_ps": 3.9, "percent_of_heat": 1.6}, {"branch": 2, "at": "q = (1/3, 1/3, 0)", "equivalent_wavevectors": 4, "frequency_cm-1": 48, "speed_km_per_s": 2.8, "lifetime_ps": 6.5, "percent_of_heat": 1.4}, {"branch": 1, "at": "q = (0, 0, 1/7)", "equivalent_wavevectors": 2, "frequency_cm-1": 32, "speed_km_per_s": 3.7, "lifetime_ps": 5.6, "percent_of_heat": 1.3}], "heat_capacity_weighted_anharmonic_linewidth_percent_of_frequency": 2.1, "cubic_forces_at_classical_thermal_displacements_percent_of_harmonic": 12, "four_phonon_percent_of_heat_carrying_phonons_scattering": 11, "tunnelling_percent_of_conductivity": 23}, "ground_state": {"method": "r²SCAN", "program": "dft", "energy_above_hull_meV_per_atom": 0, "magnetic_order": "none"}, "notes_on_the_results": {"notes": ["The isotopes' scattering is by Tamura's formula, with each atom's density of modes from our own sum over 9,259 wavevectors, in place of phono3py's widths.", "The four-phonon rates are our own sum of the golden rule. Beside the quartic constants, their amplitude has the cubic ones in second order, which cancel much of the quartic term where stiff bonds swing.", "Resonances, which the three-phonon rates already count, are subtracted from the four-phonon ones, and a rate that then falls below zero is set to zero.", "The direction of the lowest principal value lies along b.", "The conductivity along a and b may not be converged, since the mesh of phonons has no more wavevectors along a and b than the coarser one that checks it.", "The value along c is rough, since in the relaxation-time approximation it changes by 30% between a coarser mesh of phonons and this one.", "The conductivity would be 11% higher without four-phonon scattering, and unchanged in the relaxation-time approximation.", "Our own correction for the longest sound waves, which phono3py's mesh samples poorly, gives 8% of the conductivity.", "The grains' walls are taken to scatter every phonon. The conductivity in grains includes 0.48 W/(m K) of tunnelling, which was calculated again with the walls' scattering added to the modes' widths. The values by axis within one grain include tunnelling.", "Tunnelling isn't calculated again for the mean values without four-phonon scattering and with one isotope of each element, but is held at 0.48 W/(m K).", "By the fitted force constants, the lowest optical mode at Γ is 55 cm⁻¹, with 89% of its kinetic energy on O (25% on O3 and 17% on O1); and the lowest mode of the waves that double the cell, at the zone-boundary point q = (1, 0, 0), is 22 cm⁻¹, with 64% of its kinetic energy on O (23% on O4 and 13% on O3) and 30% on P (16% on P1 and 13% on P2). Under 40 cm⁻¹ the fit can be off by tens of cm⁻¹, and can hide a weak instability. A mode can be low because its atoms are heavy, so these shares needn't show which atom is held most loosely.", "In its harmonic spectrum, by frozen waves, a mode at Γ or on the zone's boundary is too soft, beside the calculation's noise, to be sure of its frequency or that it's real."]}, "run_times": {"this_property": ["Drawing of randomly displaced supercells: 5 s on 4 vCPUs (AMD EPYC).", "r²SCAN single point, 74 runs: from 7 s (144 atoms, 1 k-point) to 45 s (180 atoms, 3 k-points) on 16 vCPUs, summing to 22 min.", "r²SCAN DFPT permittivity and Born charges with their ground state (36 atoms, 24 k-points, further k-points of its own for the field's response): 21 s on 16 vCPUs (AMD EPYC).", "phono3py and our own script, phonon Boltzmann transport with three-phonon scattering and randomly sampled four-phonon processes, after a fit of force constants to given forces (36 atoms, 126 three-phonon q-points): 24 min on 16 vCPUs (AMD EPYC).", "Together these used 12 vCPU-hours."]}}